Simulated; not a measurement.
{"formula": "P3Te2O12", "space_group": "R-3", "property": "effective masses", "method": {"name": "r²SCAN without spin–orbit coupling or phonons, as the bare bands' conductivity masses, averaged over each edge's carriers at 300 K", "program": "The DFT code and BoltzTraP2 26.3.1"}, "notes": ["A carrier's mass is the harmonic mean over directions.", "The distance to the next band is the least at one k-point, among the states within 0.1 eV of the edge.", "The moments are held in their order, which a real crystal may have lost at 300 K. Another order, even of nearly the same energy, can halve or double a heavy mass.", "Values are capped at 50 mₑ. A heavier mass is only rough, and the interpolation's noise can make it far too light.", "The remaining notes are on the crystal's structure and ground state.", "r²SCAN can choose the wrong magnetic order, or give one to a crystal that really has none."], "caution": "Some of these results are doubtful; see the notes after them.", "values": {"electron_mass_mₑ": "over 50", "electron_masses_by_direction_mₑ": {"in the ab plane": "over 50", "along c": "over 50"}, "electron_density_of_states_mass_mₑ": 22, "effective_density_of_conduction_states_at_300_K_per_cm3": 2.6e+21, "distance_to_the_next_conduction_band_of_its_spin_eV": 0.0, "hole_mass_mₑ": "over 50", "hole_masses_by_direction_mₑ": {"in the ab plane": "over 50", "along c": "over 50"}, "hole_density_of_states_mass_mₑ": 17, "effective_density_of_valence_states_at_300_K_per_cm3": 1.8e+21, "distance_to_the_next_valence_band_of_its_spin_eV": 0.0}, "structure": {"cell": {"a": 8.611, "c": 21.924}, "sites": [["P", "18f", 0.0021, 0.3023, 0.2536], ["Te", "6c", 0, 0, 0.1579], ["Te", "6c", 0, 0, 0.3623], ["O", "18f", 0.0185, 0.7596, 0.6814], ["O", "18f", 0.0341, 0.1945, 0.5799], ["O", "18f", 0.0772, 0.2285, 0.8938], ["O", "18f", 0.0856, 0.2134, 0.2126]], "relaxed_in": "r²SCAN", "starting_structure": "a calculated one from the Alexandria database"}, "ground_state": {"method": "r²SCAN", "program": "dft", "energy_above_hull_meV_per_atom": 57, "magnetic_order": "antiferromagnetic"}, "notes_on_the_results": {"notes": ["Electrons: 570 mₑ in the ab plane and 850 along c, with a harmonic mean of 640. Their density-of-states mass, with all bands and valleys, is 21.8 mₑ. At the edge's own wavevector, the next band of its spin lies 0.01 eV higher. Among the states within 0.1 eV of the edge, that vertical distance falls to zero.", "Holes: 200 mₑ in the ab plane and 110 along c, with a harmonic mean of 160. Their density-of-states mass, with all bands and valleys, is 17.3 mₑ. At the edge's own wavevector, the next band of its spin lies 0.03 eV lower. Among the states within 0.1 eV of the edge, that vertical distance falls to zero.", "The gap of these bands, 0.61 eV, is well under HSE06's, 1.32, so their edges may be other states than the real ones, or have other shapes.", "The magnetic cell is twice as large as the crystal's primitive cell. That folds the bands, so the next band can be the same one, brought from another wavevector.", "A check of the slopes at some points suggests that the interpolation makes the electrons about 10% too heavy.", "The remaining notes are on the crystal's structure and ground state.", "The crystal's relaxation moved far from the starting structure.", "Each spin is spread over several atoms or lies between them. The spin density's absolute value adds up to 1.11 μB per formula unit, and the moments within atomic spheres, without their signs, to 0.75. The state that counts as parallel spins has a net moment of 1.00 μB per formula unit.", "Where a spin is spread over several atoms, as here, the gap in r²SCAN was typically about half of HSE06's in our tests.", "By the formula's charges, its Te has a partly filled s shell, so in the real crystal those ions may split into two valences, and have no moments. In our tests the lowest forms of BaBiO₃, SrBiO₃ and BiO₂ had two Bi sites and no moments."], "on_the_method": {"known_error": "We have no test on magnets or on bands as narrow as its electrons' and holes', whose masses depend strongly on the functional, and whose real carriers often hop as small polarons."}}, "run_times": {"this_property": ["r²SCAN single point with band energies, 6 runs (68 atoms, 49 k-points, spin-polarised): from 61 s (bands at 30 k-points) to 11 min (bands at 160 k-points) on 16 vCPUs (Intel Xeon), summing to 36 min.", "BoltzTraP2, band interpolation and Boltzmann transport (68 atoms, 8 bands, 18 irreducible k-points): 2 s on 4 vCPUs (Intel Xeon).", "Together these used 9.7 vCPU-hours."]}}